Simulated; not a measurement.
{"formula": "TlRu(SO4)2", "space_group": "R-3", "property": "magnetic ground state among collinear orders", "method": {"name": "r²SCAN", "program": "dft", "known_error": "On insulators without a U in our tests, it told rightly whether a magnet has a net moment or is an antiferromagnet in 124 of 135, missed measured ordered moments by 0.4 μB on average, and gave an order to 9 of 22 that really have none. Its competing phases and elements may have used any of our builds. Put on one zero, their energies agreed within 0.13 meV per atom in nine of ten, but about one magnetic run in fifty ended in another state."}, "notes": ["The moments are spins alone, and a site's is that within a sphere whose radius is about 0.4 of its atom's shortest bond. That holds only a third to three quarters of a 4d or 5d ion's spin.", "The values with spin–orbit coupling rest on a further run, with no atom moved and the spins started along c. All the others leave it out.", "The magnetic orders were compared without spin–orbit coupling, which is strong on Ru, and can change which is lowest.", "The nearest spins form triangles, whose three spins can't all be opposed. So a non-collinear order, which this search leaves out, may be lower."], "caution": "Some of these results are doubtful; see the notes after them.", "structure": {"cell": {"a": 4.783, "c": 25.207}, "sites": [["Tl", "3a", 0, 0, 0], ["Ru", "3b", 0, 0, 0.5], ["S", "6c", 0, 0, 0.2345], ["O", "6c", 0, 0, 0.2922], ["O", "18f", 0.0162, 0.3027, 0.215]], "relaxed_in": "r²SCAN", "starting_structure": "a calculated one, made by putting other elements into a structure from the Materials Project or the Crystallography Open Database and relaxing it with the learned potential PET-OMat"}, "values": {"magnetic_order": "antiferromagnetic", "kind_of_order_is_decided_in_this_method": false, "net_moment_μB_per_formula_unit": 0.0, "site_moments_μB": {"Ru": [0.64, -0.64]}, "with_spin_orbit": {"sizes_of_spin_moments_μB": {"Ru": 0.63}}, "without_it_on_the_same_k_points": {"sizes_of_spin_moments_μB": {"Ru": 0.64}}, "list_of_orders": [{"order": "the ground state's order (spins opposed in 2/3 of the Ru–Ru pairs at 4.78 Å and 2/3 at 8.84 Å)", "energy_meV_per_magnetic_atom": -0.5}, {"order": "spins opposed in 2/3 of the Ru–Ru pairs at 4.78 Å and 1/3 at 8.84 Å", "energy_meV_per_magnetic_atom": -0.5}, {"order": "parallel spins", "energy_meV_per_magnetic_atom": 0}, {"order": "spins opposed in none of the Ru–Ru pairs at 4.78 Å and all at 8.84 Å", "energy_meV_per_magnetic_atom": 0.0}]}, "ground_state": {"method": "r²SCAN", "program": "dft", "energy_above_hull_meV_per_atom": 0}, "notes_on_the_results": {"notes": ["By their coarse meshes of k-points, the list's energies can be several meV off.", "The lowest orders that were compared lie within 1 meV per magnetic atom of each other, so in this method the crystal would order only below about 10 K, if at all, unless other pairs of spins couple more strongly.", "The magnetic order is undecided, since the lowest states are too close to rank with confidence. One of them has a net moment of 1.0 μB per formula unit, and the values are for another. Spins are opposed in 2/3 of the Ru–Ru pairs at 4.78 Å. The spins form alternating (012) layers, 3.9 Å apart.", "This is the lowest state found from five collinear starts. The list's distances and energies, per Ru, are from rougher runs with fewer k-points, on the structure relaxed from parallel spins. With the full k-points, and relaxed only where that promised a gain, this state lies 0.5 meV per Ru below parallel spins. Relaxing this order promised next to no gain, so its structure is the one to which the parallel start relaxed. The gap depends on the order: in r²SCAN and on the same k-points, another state, with a net moment of 1.0 μB per formula unit, has a gap that is 0.11 eV narrower. The list leaves out the state without moments, which lies at +438.", "Without a U, the gap in r²SCAN of a compound with moments on an open d shell can be several times too narrow."]}}